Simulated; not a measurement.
{"material": "amorphous Hf₂Si₂O₅N₂", "defect": "interstitial Ag", "method": "These results are calculated by density functional theory, in the hybrid HSE06 unless a key names another functional. The film is modelled by 6 periodic cells, with no surface, which were chosen from 12 for a low energy, a wide gap and few dangling bonds. First the learned potential PET-MAD-S 1.6 quenched them from the melt at about 70 K/ps, with springs to keep hot anions from pairing. r²SCAN then aged each by keeping whichever of over 100 local disturbances lowered it, and r²SCAN+rVV10 relaxed it to zero stress. Plain r²SCAN then relaxed its atoms once more. Each site is a random hollow of a cell. The film only relaxes about the defect, and isn't melted or annealed with it, so an impurity that was there during growth may be bonded otherwise. The search can move the defect by a bond or more, and to another place at each charge. Our plane-wave PAW DFT code relaxed each charge at fixed volume and spin, first in r²SCAN (500 eV) from distorted starts and from the neighbouring charges' structures, and then in HSE06 (450 eV) from the best of those, and at some sites also from the bond that two holes make in the cell with nothing added, at Γ. Spin–orbit coupling and zero-point motion are left out. Charged cells have Kumagai and Oba's correction, and vertical levels that of Gake et al., both in our own code, with the film's dielectric constants from perturbation theory in r²SCAN, at Γ in one to three of its cells. A carrier that is trapped away from the defect gets a point charge of its own, even in a neutral cell. Where such a neutral has one pair and no spin, the defect's point charge is shifted by the dipole of the ions' moves. With a distant carrier the correction is rough, and can be off by more than the error stated below.", "known_error": "In our tests, mostly on vacancies, H and main-group guests in oxides and nitrides, a site's thermodynamic level in HSE06 moved by 0.05 eV in VASP at the same structures (root mean square), by 0.2 in a cell four times as large, and by 0.2 with 60% more starts, which moved a mean of six sites by 0.1. Most hardly moved, and a few by 1 eV or more. Those starts moved HSE06's vertical levels by 0.4 eV, and formation energies in both HSE06 and r²SCAN by 0.2, apart from two sites in Si₃N₄. Where we compared them, HSE06's gaps of such cells lay from about 1.5 eV under measured ones (SiO₂ and AlN) to about 1 over (Nb₂O₅), so whether a level near an edge is in a real film's gap isn't settled.", "check_against_measurements": "We found no measured level of an identified defect in an amorphous nitride. In HSE06, eleven vertical levels in amorphous oxides were 0.9 eV from measured absorption, photoemission and detrapping energies (root mean square), which misses our bar of 0.6, though an absorption also has the attraction that these leave out. The error in a change was 1.2 eV, against 2.1 for predicting none. HSE06's thermodynamic levels in two silicate glasses failed against redox potentials in melts: under 80% of pairs were in order, and changes were worse than predicting none. A melt compensates each charge and these cells don't, and the errors follow the defect's charge, by about 1 eV for each unit.", "definitions": "A level is the Fermi level at which two relaxed charges are equal in energy, whatever barrier lies between them. A vertical level keeps the atoms of its first charge, and has no attraction between electron and hole. Each method's edges are its own highest filled and lowest empty levels of the same cell with nothing added. They can be tail states, and they and the film's own traps can lie on the miscoordinated atoms that a fast quench leaves. U is the level at which a charge gains an electron less that at which it loses one. It is given only at sites where every carrier is on or beside the defect, and the spin on the Ag changes in both steps with no bond between anions made or broken, so its mean needn't be the difference of the mean levels. A carrier counts as spread if under about half of it lies in a sphere of 15 atoms' volume. So small a cell can't hold a shallow, hydrogen-like state. A state with no unpaired electron is spin-restricted. Some vertical levels' final states were also tried with two unpaired electrons, of parallel or opposed spins, and the lowest that is on or beside the defect counts. Each method has its own state of each charge, which is the lowest that it found before any correction, except that one with a spread carrier has to be 0.7 eV lower to count, and one with a carrier trapped elsewhere 0.5 eV. Charges that weren't tried can be lower, as the film itself can trap further carriers. A bond is any contact within 0.45 Å of the covalent radii's sum that no third atom bridges at over 80°. But two cations, or two anions, that have two N or O neighbours in common count as bonded only if they share a filled orbital near the gap. Formation energies have the Fermi level at the method's own valence edge, and exchange atoms with fcc Ag. They leave out what the glass itself gained, where undoing the defect shows a gain. If the Ag held all the change, its formal valence would be the charge. An atom's spin or share is that in its Voronoi cell. Where a state lists contacts between the film's cations, two that have an N or O neighbour in common appear only if they share a filled orbital near the gap. A real bond can be missing from that list.", "charges_tried": ["+3", "+2", "+1", "0", "−1"], "site": "2 of 6", "place_angstrom": [5.88, 5.45, 8.38], "the_host_cells_atoms_by_number_of_bonds_in_r2scan": {"Hf": {"5": 5, "6": 8, "7": 7}, "N": {"3": 13, "4": 7}, "O": {"2": 19, "3": 27, "4": 4}, "Si": {"4": 20}}, "structure_before_relaxing_made_from_the_r2scan_host": {"lattice_angstrom": [[11.455, 0.449, -0.121], [0.453, 11.034, -0.232], [-0.119, -0.224, 11.105]], "positions_angstrom": {"Hf1": [3.42, 9.98, 8.93], "Hf2": [8.61, 2.33, 2.65], "Hf3": [7.91, 3.06, 6.14], "Hf4": [0.25, 1.92, 4.17], "Hf5": [-0.2, 7.0, 1.95], "Hf6": [10.84, 3.93, 0.81], "Hf7": [9.55, 0.52, 7.88], "Hf8": [0.76, 9.98, 2.59], "Hf9": [3.11, 8.39, 0.63], "Hf10": [9.37, 10.28, 3.95], "Hf11": [5.69, 11.09, 10.83], "Hf12": [2.98, 0.39, 5.94], "Hf13": [1.41, 6.32, 4.52], "Hf14": [5.5, 1.24, 3.21], "Hf15": [6.29, 0.53, 7.94], "Hf16": [3.27, 5.1, 10.76], "Hf17": [2.29, 0.94, 0.86], "Hf18": [9.76, 4.88, 4.41], "Hf19": [0.36, 7.86, 10.0], "Hf20": [6.05, 4.34, 3.21], "N21": [8.46, 10.96, 8.68], "N22": [3.08, 7.4, 5.21], "N23": [2.16, 9.98, 4.39], "N24": [2.19, 0.65, 9.81], "N25": [6.29, 5.25, 1.44], "N26": [8.78, 5.88, 8.66], "N27": [7.44, 10.06, -0.13], "N28": [10.71, 1.06, 9.57], "N29": [4.09, 0.1, 4.29], "N30": [2.78, 10.25, 1.85], "N31": [2.93, 9.82, 6.92], "N32": [2.13, 4.4, 4.07], "N33": [8.01, 3.86, 4.06], "N34": [10.63, 3.36, 5.56], "N35": [4.58, 7.02, 0.16], "N36": [9.26, 3.08, 7.87], "N37": [-0.98, 0.41, 3.71], "N38": [7.49, 3.8, 10.07], "N39": [7.73, 6.61, -0.03], "N40": [6.3, 3.1, 7.65], "O41": [0.54, 2.04, 8.01], "O42": [11.2, 4.92, 7.79], "O43": [0.82, 2.33, 11.0], "O44": [6.53, 8.11, 1.75], "O45": [3.91, 3.89, 6.26], "O46": [6.66, 2.59, 2.12], "O47": [4.42, 1.39, 6.95], "O48": [11.1, 9.52, 8.19], "O49": [9.49, 1.88, 0.83], "O50": [5.96, 2.63, 5.14], "O51": [1.79, 2.24, 2.57], "O52": [4.78, 4.09, 9.86], "O53": [4.21, 9.72, 10.9], "O54": [8.69, 5.34, 6.08], "O55": [2.98, 4.32, 1.33], "O56": [10.85, 6.48, 3.82], "O57": [11.58, 5.56, 1.39], "O58": [7.63, 0.85, 3.7], "O59": [8.05, 1.13, 6.52], "O60": [10.55, 3.53, 2.95], "O61": [0.82, 8.05, 5.99], "O62": [8.17, 8.98, 4.8], "O63": [8.71, 8.35, 9.28], "O64": [10.08, 4.25, 10.18], "O65": [1.64, 4.99, 6.46], "O66": [6.53, 10.06, 6.5], "O67": [4.14, 8.42, 3.0], "O68": [2.09, 8.86, 9.95], "O69": [10.26, 7.17, 10.86], "O70": [8.84, 4.33, 1.4], "O71": [5.84, 1.65, 9.82], "O72": [10.96, 9.1, 3.27], "O73": [1.96, 2.2, 5.59], "O74": [1.64, 7.04, 2.75], "O75": [5.02, 5.92, 3.86], "O76": [0.81, 6.73, 8.41], "O77": [0.7, 11.24, 0.86], "O78": [10.0, 7.54, 6.67], "O79": [10.16, 10.33, -0.39], "O80": [4.31, 3.11, 3.25], "O81": [2.22, 4.58, 9.08], "O82": [7.4, 7.52, 6.89], "O83": [6.23, 10.66, 1.88], "O84": [4.2, 1.37, 1.28], "O85": [5.68, 8.14, 5.05], "O86": [5.38, 10.52, 8.83], "O87": [10.32, 10.22, 5.98], "O88": [8.74, 9.53, 2.18], "O89": [1.95, 6.81, -0.15], "O90": [0.68, 8.61, 1.0], "Si91": [4.51, 7.39, 4.28], "Si92": [2.3, 8.82, 5.71], "Si93": [6.16, 6.86, 0.78], "Si94": [6.97, 8.68, 5.82], "Si95": [10.39, 0.79, 0.0], "Si96": [8.6, 9.83, 9.92], "Si97": [8.82, 6.91, 10.03], "Si98": [7.32, 9.5, 1.47], "Si99": [8.88, 4.2, 9.13], "Si100": [0.72, 1.46, 9.56], "Si101": [10.81, 3.46, 7.26], "Si102": [5.08, 2.83, 6.51], "Si103": [8.71, 6.62, 7.13], "Si104": [3.57, 9.97, 3.29], "Si105": [2.44, 3.81, 5.62], "Si106": [7.65, 4.93, 0.45], "Si107": [1.17, 5.21, 8.08], "Si108": [10.91, 8.87, 6.72], "Si109": [6.04, 3.24, 9.4], "Si110": [2.82, 3.57, 2.73], "Ag111": [5.88, 5.45, 8.38]}}, "gap_in_hse06_ev": 4.17, "gap_in_r2scan_ev": 3.25, "levels": [{"charges": "+3/+2", "above_valence_edge_in_hse06_ev": -0.06, "below_conduction_edge_in_hse06_ev": 4.23, "above_valence_edge_in_r2scan_ev": -0.4, "notes_on_hse06": ["Here it lies below the valence edge, so charge +3 is at best metastable."]}, {"charges": "+2/+1", "above_valence_edge_in_hse06_ev": 0.52, "below_conduction_edge_in_hse06_ev": 3.66, "above_valence_edge_in_r2scan_ev": -0.05, "notes_on_hse06": ["Here the spin changes on the atoms beside the Ag, and hardly on the Ag itself."]}, {"charges": "+1/0", "above_valence_edge_in_hse06_ev": 3.0, "below_conduction_edge_in_hse06_ev": 1.18, "above_valence_edge_in_r2scan_ev": 2.31}, {"charges": "0/−1", "above_valence_edge_in_hse06_ev": 3.36, "below_conduction_edge_in_hse06_ev": 0.81, "above_valence_edge_in_r2scan_ev": 2.63}], "vertical_levels": [{"from_charge": "+3", "to_charge": "+2", "above_valence_edge_in_hse06_ev": 1.12, "below_conduction_edge_in_hse06_ev": 3.05}, {"from_charge": "+2", "to_charge": "+3", "above_valence_edge_in_hse06_ev": -1.02, "below_conduction_edge_in_hse06_ev": 5.2, "notes_on_hse06": ["Here it lies within the valence band."]}, {"from_charge": "+2", "to_charge": "+1", "above_valence_edge_in_hse06_ev": 1.94, "below_conduction_edge_in_hse06_ev": 2.23}, {"from_charge": "0", "to_charge": "+1", "above_valence_edge_in_hse06_ev": 1.88, "below_conduction_edge_in_hse06_ev": 2.29}, {"from_charge": "0", "to_charge": "−1", "above_valence_edge_in_hse06_ev": 4.23, "below_conduction_edge_in_hse06_ev": -0.06, "notes_on_hse06": ["Here it lies within the conduction band."]}, {"from_charge": "−1", "to_charge": "0", "above_valence_edge_in_hse06_ev": 2.45, "below_conduction_edge_in_hse06_ev": 1.73}], "u_by_charge_in_hse06_ev": {"0": 0.37}, "states_in_hse06": [{"charge": "+3", "unpaired_electrons": 2, "carriers": "on or beside the defect", "formation_energy_in_r2scan_ev": 0.03, "correction_included_in_hse06_ev": 2.01, "bonds_of_the_added_Ag": "N at 2.20, O at 2.24, N at 2.28, N at 2.31 Å", "atoms_with_most_spin": [{"atom": "N39", "spin": 0.89, "from_the_added_atom_angstrom": 2.2, "bonds": "Si at 1.72, Si at 1.79, Ag at 2.20 Å"}, {"atom": "Ag111", "spin": 0.36}, {"atom": "N35", "spin": 0.21, "from_the_added_atom_angstrom": 2.3, "bonds": "Si at 1.71, Hf at 2.15, Hf at 2.18, Ag at 2.28 Å"}, {"atom": "N27", "spin": 0.13, "from_the_added_atom_angstrom": 2.3, "bonds": "Si at 1.70, Si at 1.75, Hf at 2.18, Ag at 2.31 Å"}], "other_minima": [{"uncorrected_energy_over_this_in_hse06_ev": -0.24, "unpaired_electrons": 0, "carriers": "some trapped elsewhere in the film"}, {"uncorrected_energy_over_this_in_hse06_ev": 0.36, "unpaired_electrons": 0}], "unpaired_electrons_tried_in_either_method": [0, 2], "starts": {"HSE06": 3, "r²SCAN": 19}, "largest_force_ev_per_angstrom": 0.028, "relaxed_positions_of_atoms_that_moved_over_0.15_angstrom": {"Hf1": [3.28, 9.96, 8.83], "Hf2": [8.71, 2.1, 2.81], "Hf3": [7.91, 3.19, 6.25], "Hf5": [-0.08, 6.89, 1.91], "Hf9": [2.91, 8.35, 0.59], "Hf10": [9.32, 10.11, 3.88], "Hf11": [5.66, 10.89, 10.67], "Hf12": [3.11, 0.5, 5.87], "Hf14": [5.48, 1.05, 2.92], "Hf16": [3.13, 4.93, 10.81], "Hf17": [2.18, 1.06, 0.89], "Hf20": [6.21, 4.09, 3.32], "N23": [2.12, 10.12, 4.28], "N25": [6.42, 5.17, 1.6], "N27": [7.37, 9.62, -0.34], "N30": [2.74, 10.25, 1.69], "N31": [2.89, 9.96, 6.81], "N32": [2.37, 4.46, 4.13], "N33": [8.14, 3.67, 4.1], "N35": [4.41, 6.81, 0.53], "N38": [7.51, 3.88, 10.21], "N39": [7.76, 6.67, -0.28], "N40": [6.3, 3.1, 7.87], "O44": [6.58, 7.87, 1.85], "O45": [3.76, 3.96, 6.62], "O47": [4.62, 1.51, 6.71], "O48": [11.16, 9.63, 8.09], "O49": [9.45, 2.07, 0.88], "O50": [5.98, 3.48, 5.4], "O51": [1.84, 2.19, 2.72], "O52": [4.76, 3.98, 10.07], "O53": [4.33, 9.24, 10.61], "O55": [3.03, 4.08, 1.35], "O56": [10.98, 6.42, 3.79], "O57": [11.85, 5.47, 1.45], "O58": [7.52, 0.63, 3.64], "O59": [7.94, 1.22, 6.56], "O63": [9.24, 8.35, 9.31], "O67": [4.23, 8.61, 3.01], "O69": [10.38, 7.0, 10.92], "O70": [9.02, 4.84, 1.46], "O71": [5.97, 1.55, 9.96], "O74": [1.76, 7.13, 2.7], "O75": [4.97, 6.23, 3.33], "O79": [9.95, 10.52, -0.22], "O80": [4.42, 2.95, 3.28], "O82": [7.46, 7.6, 7.02], "O83": [6.24, 10.45, 1.63], "O84": [4.22, 1.18, 1.14], "O85": [5.74, 7.89, 5.16], "O86": [5.22, 10.61, 8.7], "O88": [8.71, 9.37, 2.07], "Si91": [4.49, 7.55, 4.25], "Si92": [2.26, 8.95, 5.61], "Si93": [5.56, 6.6, 1.77], "Si95": [10.28, 0.92, 0.05], "Si97": [9.07, 6.86, 9.97], "Si98": [7.32, 9.24, 1.37], "Si102": [5.09, 3.1, 6.71], "Si104": [3.51, 10.08, 3.18], "Si106": [7.71, 5.08, 0.54], "Si109": [6.06, 3.18, 9.6], "Si110": [2.91, 3.49, 2.83], "Ag111": [5.84, 7.62, 10.32]}}, {"charge": "+2", "unpaired_electrons": 1, "carriers": "on or beside the defect", "lowest_of_the_charges_tried_at_fermi_levels": "below 0.52 eV", "formation_energy_in_r2scan_ev": -0.37, "correction_included_in_hse06_ev": 1.05, "bonds_of_the_added_Ag": "N at 2.33, N at 2.38 Å", "atoms_with_most_spin": [{"atom": "N39", "spin": 0.76, "from_the_added_atom_angstrom": 2.3, "bonds": "Si at 1.69, Si at 1.75, Ag at 2.33 Å"}], "other_minima": [{"uncorrected_energy_over_this_in_hse06_ev": 0.45, "unpaired_electrons": 1, "carriers": "some trapped elsewhere in the film"}], "unpaired_electrons_tried_in_either_method": [1], "starts": {"HSE06": 2, "r²SCAN": 18}, "largest_force_ev_per_angstrom": 0.025, "relaxed_positions_of_atoms_that_moved_over_0.15_angstrom": {"Hf2": [8.71, 2.14, 2.79], "Hf3": [7.91, 3.2, 6.26], "Hf4": [0.26, 1.79, 4.27], "Hf5": [0.01, 6.9, 1.88], "Hf9": [2.94, 8.38, 0.56], "Hf10": [9.31, 10.1, 3.83], "Hf11": [5.68, 10.84, 10.68], "Hf12": [3.13, 0.48, 5.88], "Hf14": [5.49, 1.04, 2.91], "Hf16": [3.12, 4.96, 10.85], "Hf20": [6.2, 4.1, 3.33], "N23": [2.13, 10.12, 4.29], "N25": [6.4, 5.16, 1.59], "N27": [7.38, 9.64, -0.35], "N31": [2.92, 9.94, 6.81], "N32": [2.35, 4.43, 4.15], "N33": [8.14, 3.67, 4.13], "N35": [4.36, 6.81, 0.54], "N38": [7.48, 3.86, 10.21], "N39": [7.93, 6.59, -0.14], "N40": [6.3, 3.12, 7.88], "O44": [6.56, 7.87, 1.82], "O45": [3.75, 3.96, 6.65], "O47": [4.63, 1.52, 6.72], "O48": [11.15, 9.65, 8.07], "O50": [5.97, 3.5, 5.42], "O51": [1.85, 2.16, 2.74], "O52": [4.73, 3.97, 10.08], "O53": [4.26, 9.39, 10.67], "O55": [3.0, 4.07, 1.38], "O56": [10.99, 6.41, 3.79], "O57": [11.79, 5.44, 1.46], "O58": [7.55, 0.64, 3.61], "O59": [7.94, 1.23, 6.57], "O63": [9.24, 8.31, 9.31], "O67": [4.23, 8.61, 3.04], "O68": [2.03, 8.78, 9.83], "O69": [10.46, 7.01, 10.91], "O70": [8.95, 4.57, 1.54], "O71": [5.95, 1.54, 9.93], "O72": [10.96, 9.03, 3.13], "O74": [1.79, 7.09, 2.73], "O75": [4.98, 6.23, 3.32], "O79": [10.04, 10.44, -0.29], "O80": [4.42, 2.96, 3.3], "O82": [7.47, 7.61, 7.02], "O83": [6.24, 10.43, 1.64], "O84": [4.25, 1.2, 1.15], "O85": [5.74, 7.88, 5.17], "O86": [5.25, 10.59, 8.68], "O88": [8.7, 9.34, 2.06], "Si91": [4.5, 7.54, 4.25], "Si92": [2.28, 8.94, 5.62], "Si93": [5.54, 6.6, 1.72], "Si97": [9.12, 6.81, 10.0], "Si98": [7.3, 9.21, 1.32], "Si102": [5.09, 3.11, 6.72], "Si104": [3.53, 10.08, 3.2], "Si106": [7.72, 5.01, 0.57], "Si109": [6.03, 3.17, 9.61], "Si110": [2.9, 3.47, 2.85], "Ag111": [5.86, 7.23, 10.02]}}, {"charge": "+1", "unpaired_electrons": 0, "carriers": "on or beside the defect", "lowest_of_the_charges_tried_at_fermi_levels": "above 0.52 eV and below 3.00 eV", "formation_energy_in_r2scan_ev": -0.42, "correction_included_in_hse06_ev": 0.43, "bonds_of_the_added_Ag": "N at 2.37 Å", "unpaired_electrons_tried_in_either_method": [0, 2], "starts": {"HSE06": 1, "r²SCAN": 19}, "largest_force_ev_per_angstrom": 0.024, "relaxed_positions_of_atoms_that_moved_over_0.15_angstrom": {"N35": [4.71, 7.1, -0.01], "Ag111": [5.8, 7.85, 9.31]}}, {"charge": "0", "unpaired_electrons": 1, "carriers": "on or beside the defect", "lowest_of_the_charges_tried_at_fermi_levels": "above 3.00 eV and below 3.36 eV", "formation_energy_in_r2scan_ev": 1.89, "bonds_of_the_added_Ag": "N at 2.42, Hf at 3.07 Å", "atoms_with_most_spin": [{"atom": "Ag111", "spin": 0.54}, {"atom": "Hf1", "spin": 0.1, "from_the_added_atom_angstrom": 3.1, "bonds": "N at 2.03, O at 2.03, O at 2.04, N at 2.07, O at 2.15, Ag at 3.07 Å"}], "unpaired_electrons_tried_in_either_method": [1], "starts": {"HSE06": 1, "r²SCAN": 21}, "largest_force_ev_per_angstrom": 0.043, "relaxed_positions_of_atoms_that_moved_over_0.15_angstrom": {"Ag111": [4.86, 7.2, 8.89]}}, {"charge": "−1", "unpaired_electrons": 0, "carriers": "on or beside the defect", "lowest_of_the_charges_tried_at_fermi_levels": "above 3.36 eV", "formation_energy_in_r2scan_ev": 4.52, "correction_included_in_hse06_ev": -0.12, "bonds_of_the_added_Ag": "Hf at 2.92, Hf at 3.25 Å", "unpaired_electrons_tried_in_either_method": [0], "starts": {"HSE06": 1, "r²SCAN": 23}, "largest_force_ev_per_angstrom": 0.026, "relaxed_positions_of_atoms_that_moved_over_0.15_angstrom": {"Hf1": [3.44, 9.79, 8.88], "N35": [4.59, 6.98, 0.35], "O68": [1.98, 8.98, 10.05], "Ag111": [4.25, 7.05, 8.26]}}]}